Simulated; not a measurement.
{"formula": "CsPO2F2", "space_group": "Pnma", "property": "elastic stiffness", "method": {"name": "r²SCAN, from the stresses under strains of about 1% with the atoms relaxed, at 0 K", "program": "dft", "known_error": "In our tests of r²SCAN on semiconductors and insulators without moments, the bulk modulus was typically 6% from the measured one (167 crystals), and the shear modulus 4%, mostly too high (57)."}, "notes": ["The constants are the independent ones, in Voigt's notation, with x along a and y in the plane of a and b.", "The first three moduli are a polycrystal's, as Hill's means of Reuss's and Voigt's bounds, and they give the sound speeds and the Debye temperature. The hydrostatic bulk modulus is a single crystal's, in the limit of zero pressure. The minimum conductivity is Cahill's estimate of what vibrations alone would carry in the same solid fully disordered, at high temperature, and isn't the crystal's.", "An elastically stable crystal can still have unstable vibrations.", "The remaining notes are on the crystal's structure and ground state.", "The gap in r²SCAN is typically 20 to 30% too narrow, by our tests."], "values": {"bulk_modulus_GPa": 16.0, "shear_modulus_GPa": 6.8, "young_modulus_GPa": 17.8, "poisson_ratio": 0.32, "elastically_stable": true, "elastic_constants_GPa": {"C11": 19.4, "C12": 15.5, "C13": 8.2, "C22": 35.3, "C23": 13.1, "C33": 25.4, "C44": 6.9, "C55": 5.0, "C66": 8.8}, "density_g_per_cm3": 3.39, "hydrostatic_bulk_modulus_GPa": 15.0, "bulk_modulus_bounds_GPa": [15.0, 17.1], "shear_modulus_bounds_GPa": [6.5, 7.0], "universal_anisotropy_index": 0.56, "bulk_over_shear_modulus": 2.38, "young_moduli_along_x_y_z_GPa": [12.3, 21.0, 20.1], "linear_compressibilities_along_x_y_z_per_TPa": [39.5, 1.37, 25.9], "longitudinal_sound_speed_km_per_s": 2.72, "transverse_sound_speed_km_per_s": 1.41, "mean_sound_speed_km_per_s": 1.58, "debye_temperature_K": 176, "minimum_lattice_thermal_conductivity_W_per_m_K": 0.43}, "structure": {"cell": {"a": 8.315, "b": 6.882, "c": 8.019}, "sites": [["Cs", "4c", 0.1328, 0.25, 0.1432], ["P", "4c", 0.1197, 0.25, 0.6814], ["O", "8d", 0.1188, 0.0619, 0.7699], ["F", "4c", 0.2643, 0.25, 0.5535], ["F", "4c", 0.4811, 0.25, 0.9528]], "relaxed_in": "r²SCAN", "starting_structure": "a measured one from the Crystallography Open Database"}, "ground_state": {"method": "r²SCAN", "program": "dft", "energy_above_hull_meV_per_atom": 0, "magnetic_order": "none"}, "run_times": {"this_property": ["r²SCAN relaxation in a fixed cell for the elastic constants, 7 runs (24 atoms, 48 k-points): from 11 s (2 steps) to 34 s (7 steps) on 16 vCPUs (AMD EPYC), summing to 2.9 min."]}}